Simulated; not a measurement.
{"formula": "MgPdTe", "space_group": "Pnma", "property": "Bader charges", "method": {"name": "r²SCAN, with Bader's analysis of the density", "program": "our DFT code", "known_error": "In our tests on over 100 crystals, our DFT code's and VASP's mean charges of an element differed by 0.01 e in the median, and by about 0.3 e at most, in perchlorates, where our DFT code's match a calculation with all the electrons."}, "notes": ["A Bader charge is not an oxidation state: in a salt it's usually smaller, and in an alloy it also counts how the atoms share the space.", "Our own script averages the atoms' charges, and gives any maximum of the density on a bond between two like atoms of a non-metal or metalloid to those atoms.", "Electrons between the atoms, as in an electride, count as an atom's unless the density has a maximum there.", "The values leave out spin–orbit coupling."], "caution": "The crystal's structure or ground state is in some doubt; see the notes after the results.", "structure": {"cell": {"a": 9.044, "b": 4.411, "c": 6.426}, "sites": [["Mg", "4c", 0.1342, 0.25, 0.2563], ["Pd", "4c", 0.3912, 0.25, 0.4788], ["Te", "4c", 0.1301, 0.25, 0.716]], "relaxed_in": "r²SCAN", "starting_structure": "a calculated one from the Alexandria database"}, "values": {"mean_charges_e": {"Mg": 1.63, "Pd": -0.81, "Te": -0.82}, "mean_basin_volumes_Å3": {"Mg": 6.5, "Pd": 22.1, "Te": 35.5}}, "ground_state": {"method": "r²SCAN", "program": "our DFT code", "energy_above_hull_meV_per_atom": 97, "magnetic_order": "none"}, "notes_on_the_results": {"notes": ["The remaining notes are on the crystal's structure and ground state.", "Another structure of this formula, one from OQMD in space group F-43m, lies 59 meV per atom below the crystal.", "The ground state's bands, in r²SCAN, touch or overlap only slightly, and that functional can close a real gap."]}, "run_times": {"this_property": ["Our DFT code, r²SCAN single point with Bader charges (12 atoms, 360 k-points): 7 s on 16 vCPUs (AMD EPYC)."]}}